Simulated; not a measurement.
{"formula": "YCoP", "space_group": "I4_1md", "property": "plasma frequency and Fermi velocity", "method": {"name": "r²SCAN", "program": "The DFT code and BoltzTraP2 26.3.1", "known_error": "In our tests on 28 metals, its plasma frequencies missed the measured ones by 13% in the median and were mostly too high, most of all in the magnets Fe and FeSn, at 1.7 and 2.6 times the measured."}, "notes": ["BoltzTraP2 interpolated the bands from 525 irreducible k-points. The sums over the Fermi surface are at 300 K, without spin–orbit coupling. The plasma frequency is Drude's, unscreened. All electrons are taken to have one mean free path λ, which isn't calculated. Correlations that make electrons heavier are left out.", "These are the figures of the magnetic order that is given, and can change much with that order.", "The remaining notes are on the crystal's structure and ground state.", "r²SCAN puts the magnetic metals Cr, Fe and Co too low in energy beside many of their compounds, so one that has been made can seem unstable, most of all where that element is among its competing phases.", "r²SCAN can give a metal moments that are too large, or that the real one lacks, and can choose the wrong order."], "caution": "The crystal's structure or ground state is in some doubt; see the notes after the results.", "values": {"plasma_frequency_eV": 3.11, "rms_fermi_velocity_1e5_m_per_s": 2.94, "resistivity_times_mean_free_path_1e-16_ohm_m2": 17.0, "lowest_plasma_frequency_eV": 2.94, "highest_plasma_frequency_eV": 3.2, "resistivity_times_mean_free_path_along_best_axis_1e-16_ohm_m2": 15.3, "resistivity_times_mean_free_path_along_worst_axis_1e-16_ohm_m2": 22.0, "spin_polarisation_of_current_percent": 31}, "structure": {"cell": {"a": 3.898, "c": 13.225}, "sites": [["Y", "4a", 0, 0, 0], ["Co", "4a", 0, 0, 0.4124], ["P", "4a", 0, 0, 0.5811]], "relaxed_in": "r²SCAN", "starting_structure": "a calculated one from the Alexandria database"}, "ground_state": {"method": "r²SCAN", "program": "dft", "energy_above_hull_meV_per_atom": 163, "magnetic_order": "ferromagnetic", "kind_of_order_is_decided_in_this_method": false}, "notes_on_the_results": {"notes": ["The plasma frequency is 3.20 eV in the ab plane and 2.94 along c, with a root mean square of 3.11.", "The resistivity times λ is 15.3 × 10⁻¹⁶ Ω m² in the ab plane and 22.0 along c, with a harmonic mean of 17.0.", "The mean plasma frequency is 2.52 eV for the majority spin and 1.83 eV for the minority spin, which add in squares. In these sums the two spins have 0.24 and 0.48 states per eV and atom, with root-mean-square velocities of 4.10 and 2.13 × 10⁵ m/s. With one relaxation time, the current's spin polarisation is 31%, in favour of the majority spin.", "The remaining notes are on the crystal's structure and ground state.", "The magnetic order is undecided, since the lowest states are too close to rank with confidence."]}, "run_times": {"this_property": ["r²SCAN single point with band energies, 5 runs (6 atoms, 1,152 k-points, spin-polarised): from 13 s (bands at 87 k-points) to 30 s (bands at 525 k-points) on 16 vCPUs (AMD EPYC), summing to 1.7 min.", "BoltzTraP2, band interpolation and Boltzmann transport, 3 runs (6 atoms, 11 bands): from 6 s (210 irreducible k-points) to 8 s (87 irreducible k-points) on 4 vCPUs, summing to 21 s.", "Together these used 29 vCPU-minutes."]}}